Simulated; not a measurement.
{"formula": "La2Rh3PdSn2", "space_group": "P3m1", "property": "electric field gradients and quadrupole couplings", "method": {"name": "r²SCAN", "program": "our DFT code", "known_error": "In our tests on 74 crystals, 83 quadrupole couplings of various elements lay typically 10% from the measured ones, and within 25% four times in five, though small ones can be far off."}, "notes": ["The gradients are for atoms at rest. Vzz is the tensor's principal value of largest size. A coupling is the size of eQVzz/h, for the isotope's tabulated quadrupole moment Q (Stone, IAEA, INDC(NDS)-0833, 2021). A site's number counts its element's sites in the structure's order.", "Spin–orbit coupling is left out, which can move the gradients at and beside Sn. In our tests it moved some heavy elements' by next to nothing, and Bi's in Bi₂Se₃ by over half.", "The gradient at Pd is what is left of large parts that cancel. In our repeats of gradients over 0.3 × 10²¹ V/m² that passed our other checks, our DFT code's and VASP's sizes differed by over a quarter at 3 of 36 sites of Pd and 12 of 55 of Pt."], "structure": {"cell": {"a": 4.548, "c": 9.57}, "sites": [["La", "1a", 0, 0, 0], ["La", "1b", "1/3", "2/3", 0.488], ["Rh", "1a", 0, 0, 0.3119], ["Rh", "1a", 0, 0, 0.6763], ["Rh", "1b", "1/3", "2/3", 0.1698], ["Pd", "1b", "1/3", "2/3", 0.8168], ["Sn", "1c", "2/3", "1/3", 0.2415], ["Sn", "1c", "2/3", "1/3", 0.7331]], "relaxed_in": "r²SCAN", "starting_structure": "a calculated one from the Open Quantum Materials Database"}, "values": {"sites": {"La1": {"Vzz_1e21_V_per_m2": -11.5, "asymmetry": 0.0, "Vzz_axis": "along c (towards a neighbouring Rh)", "isotope": "139La", "quadrupole_coupling_size_MHz": 57.0, "highest_NQR_line_MHz": 12.2}, "La2": {"Vzz_1e21_V_per_m2": -10.5, "asymmetry": 0.0, "Vzz_axis": "along c (along its bonds to Pd and Rh)", "isotope": "139La", "quadrupole_coupling_size_MHz": 52.3, "highest_NQR_line_MHz": 11.2}, "Rh1": {"Vzz_1e21_V_per_m2": 3.98, "asymmetry": 0.0}, "Rh2": {"Vzz_1e21_V_per_m2": 3.98, "asymmetry": 0.0}, "Rh3": {"Vzz_1e21_V_per_m2": 3.98, "asymmetry": 0.0}, "Pd": {"Vzz_1e21_V_per_m2": 4.71, "asymmetry": 0.0, "isotope": "105Pd", "quadrupole_coupling_size_MHz": 75.2, "highest_NQR_line_MHz": 22.6}, "Sn1": {"Vzz_1e21_V_per_m2": 13.9, "asymmetry": 0.0}, "Sn2": {"Vzz_1e21_V_per_m2": 17.8, "asymmetry": 0.0}}}, "ground_state": {"method": "r²SCAN", "program": "our DFT code", "energy_above_hull_meV_per_atom": 38, "magnetic_order": "none"}, "notes_on_the_results": {"notes": ["At Rh1, Rh2, Rh3, Pd, Sn1 and Sn2, a coarser mesh of k-points may change the gradient by up to a quarter, or by 0.04 × 10²¹ V/m² where it is small."]}, "run_times": {"this_property": ["Our DFT code, r²SCAN single point with electric field gradients, 2 runs (8 atoms): 19 s (1,344 k-points) and 29 s (2,916 k-points) on 16 vCPUs (AMD EPYC)."]}}